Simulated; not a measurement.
{"formula": "Mg2FeV3O11", "space_group": "P-1", "property": "band gap and magnetic moments under pressure", "method": {"name": "r²SCAN+U (U = 2.5 eV on Fe and 1 eV on V), from cells of slightly less and more volume with the shape and atoms relaxed, at 0 K", "program": "dft", "known_error": "In our tests of r²SCAN on nine mostly stiff crystals without moments, the gap's dE/d ln V was on average 1.0 eV from the measured one and its dE/dP 7 meV per GPa, though a soft crystal's error per GPa can be many times that, and those tests say nothing of a magnet's slopes."}, "notes": ["The remaining notes are on the crystal's structure and ground state.", "In our tests on oxides, the gap in r²SCAN with a U missed measured ones by 0.5 eV on average, and was about as often too wide as too narrow.", "r²SCAN+U can choose the wrong magnetic order, or give one to a crystal that really has none."], "caution": "Some of these results are doubtful; see the notes after them.", "values": {"gap_slope_with_pressure_meV_per_GPa": -11.0, "gap_slope_with_log_volume_eV": 1.36, "least_direct_gap_slope_with_log_volume_eV": 0.94, "log_moment_slope_with_log_volume": 0.05, "hydrostatic_bulk_modulus_GPa": 124}, "structure": {"cell": {"a": 6.415, "b": 6.788, "c": 10.089, "alpha": 97.62, "beta": 103.17, "gamma": 101.53}, "sites": [["Mg", "2i", 0.1703, 0.3765, 0.3368], ["Mg", "2i", 0.3054, 0.327, 0.9962], ["Fe", "2i", 0.2438, 0.9961, 0.7279], ["V", "2i", 0.2667, 0.8299, 0.0325], ["V", "2i", 0.3016, 0.9265, 0.3747], ["V", "2i", 0.3324, 0.5091, 0.7039], ["O", "2i", 0.0069, 0.7341, 0.0164], ["O", "2i", 0.0961, 0.0566, 0.3327], ["O", "2i", 0.1657, 0.6901, 0.71], ["O", "2i", 0.1894, 0.6842, 0.3468], ["O", "2i", 0.2604, 0.2918, 0.7734], ["O", "2i", 0.2874, 0.019, 0.9319], ["O", "2i", 0.3054, 0.4263, 0.5392], ["O", "2i", 0.37, 0.9963, 0.5648], ["O", "2i", 0.3687, 0.6282, 0.9827], ["O", "2i", 0.3913, 0.3787, 0.2213], ["O", "2i", 0.3996, 0.9413, 0.2085]], "relaxed_in": "r²SCAN+U (U = 2.5 eV on Fe and 1 eV on V)", "starting_structure": "a calculated one from the Open Quantum Materials Database"}, "ground_state": {"method": "r²SCAN+U", "program": "dft", "energy_above_hull_meV_per_atom": 4, "band_gap_eV": 2.44, "magnetic_order": "antiferromagnetic"}, "notes_on_the_results": {"notes": ["With 2% less and more volume (steps of 0.02 in ln V), and the shape and atoms relaxed, in the same magnetic order, the pressure changes by +2.59 and −2.36 GPa, which is a bulk modulus of 124 GPa. Each 1% of volume changes a by 0.25%, b by 0.30% and c by 0.40%, and the angles too.", "The r²SCAN+U gap changes by −29 meV when squeezed and by +25 meV when stretched, so dE/d ln V is 1.36 eV and dE/dP is −11.0 meV per GPa.", "The least direct gap changes by −21 meV when squeezed and by +16 meV when stretched, so its dE/d ln V is 0.94 eV and its dE/dP is −7.6 meV per GPa.", "The integral of the spin density's size, which is 0.29 μB per atom, changes by −0.09% when squeezed and by +0.09% when stretched, so d ln m/d ln V is 0.05.", "A slope of under 1 eV in the volume is within the method's error, so even its sign is unsure."]}, "run_times": {"this_property": ["r²SCAN+U relaxation in a fixed cell, 9 runs (68 atoms, 60 k-points, spin-polarised): from 2.5 min (4 steps) to 5.2 min (6 steps) on 16 vCPUs (AMD EPYC), summing to 33 min.", "r²SCAN+U single point with band energies, 3 runs (68 atoms, 60 k-points, bands at 29 k-points, spin-polarised): 1.9 to 2.0 min each on 16 vCPUs (AMD EPYC), summing to 5.8 min.", "Together these used 10 vCPU-hours."]}}